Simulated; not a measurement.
{"formula": "Sr2Au4InSi3", "space_group": "P-4m2", "property": "Bader charges", "method": {"name": "r²SCAN, with Bader's analysis of the density", "program": "our DFT code", "known_error": "In our tests on over 100 crystals, our DFT code's and VASP's mean charges of an element differed by 0.01 e in the median, and by about 0.3 e at most, in perchlorates, where our DFT code's match a calculation with all the electrons."}, "notes": ["Sites are numbered by element in the order of the structure's list, and are given only where an element's atoms differ by 0.05 e or more.", "A Bader charge is not an oxidation state: in a salt it's usually smaller, and in an alloy it also counts how the atoms share the space.", "Our own script averages the atoms' charges, and gives any maximum of the density on a bond between two like atoms of a non-metal or metalloid to those atoms.", "Electrons between the atoms, as in an electride, count as an atom's unless the density has a maximum there.", "The values leave out spin–orbit coupling."], "values": {"mean_charges_e": {"Sr": 1.43, "Au": -1.04, "In": 0.49, "Si": 0.27}, "charges_of_unlike_sites_e": {"Au1": -0.87, "Au2": -0.87, "Au3": -1.21, "Si1": -0.02, "Si2": 0.41}, "mean_basin_volumes_Å3": {"Sr": 18.2, "Au": 25.5, "In": 20.0, "Si": 17.5}}, "structure": {"cell": {"a": 4.417, "c": 10.799}, "sites": [["Sr", "2g", 0, 0.5, 0.2391], ["Au", "1a", 0, 0, 0], ["Au", "1b", 0.5, 0.5, 0], ["Au", "2g", 0, 0.5, 0.6493], ["In", "1c", 0.5, 0.5, 0.5], ["Si", "1d", 0, 0, 0.5], ["Si", "2g", 0, 0.5, 0.8763]], "relaxed_in": "r²SCAN", "starting_structure": "a calculated one from the Alexandria database"}, "ground_state": {"method": "r²SCAN", "program": "our DFT code", "energy_above_hull_meV_per_atom": 36, "magnetic_order": "none"}, "run_times": {"this_property": ["Our DFT code, r²SCAN single point with Bader charges (10 atoms, 432 k-points): 41 s on 4 vCPUs (AMD EPYC)."]}}